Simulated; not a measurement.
{"what": "Modifying a surface, as before an etch: added F, on Ru(0001), with a quarter layer of O in hcp hollows (2×2)", "coverage": "24 F atoms in the cell, which is 23.8 per nm², or 3/2 for each (1×1) cell of the unreconstructed face", "series": "The coverage changes, through 4, 8, 12, 16 and 24 in the cell.", "method": "Plane-wave PAW DFT in our DFT code, with a smooth cutoff centred on 570 eV, a shifted 3×3 mesh, a dipole correction, and Gaussian smearing of 0.2 eV, extrapolated to zero. Slabs and gases were relaxed in r²SCAN+rVV10. RPBE and rev-vdW-DF2 are single points on the r²SCAN+rVV10 structures and lattice, and of those only rev-vdW-DF2 has dispersion. The cell keeps the untreated lattice, so a modified layer can be strained. Energies have no zero-point, thermal or spin–orbit terms, and none is a barrier. Each slab's energy had a search for lower electronic states, spin-polarised ones included. Each gas is the lowest of a few shapes, in each functional's own lowest spin, which needn't be the measured ground state.", "starting_surface": "Ru₆₄O₄, over 100.8 Å². The slab was cut from the bulk crystal, with 4 atomic layers. The lowest 2 are held at the bulk's places.", "search": "Basin hopping with short anneals, on the learned potentials PET-MAD-XS and PET-MAD-S (1.6), which have no spin, tried 16,766 structures, with the added atoms on the surface, in its bonds and beneath it. From the lowest, 200 more were tried on another learned potential. The surface's own atoms could move, but none was added or lost. A structure didn't count if a molecule had come off, if two like added atoms had bonded, if one lay among the held atoms, or if it stood over 6 Å above the starting top. DFT calculated 19 of them and relaxed 1, with PET-MAD-S choosing the optimiser's steps. DFT ranked them without spin, apart from the few that had a search for lower states, and then tried 18 of the others again with spin. The lowest in this cell needn't be the real surface's form, nor one that it can reach.", "known_errors": "This kind's check against measurements passed for structures, and missed for energies and levels. In r²SCAN+rVV10, 25 bond lengths of adatoms on metals, Si and Ge were off by a mean 1.3% (0.03 Å), and the commonest site was right in all 30 layers, though for I on Ni(100) the lowest structure was a rebuilt one, and not the measured overlayer. It overbound H, O, Cl and I on metals by a mean 12% of the bond to the free atom (0.41 eV in 14 cases, against a mark of 8%), and by 28% in the four with a halogen. On those 14, rev-vdW-DF2 erred by 12% and RPBE by 5%. They take the lowest calculated coverage, which can be below the measured one. In r²SCAN+rVV10, eight changes of a work function, ionisation energy or electron affinity were off by a mean 38% (0.51 eV, against a mark of 25%), and 11 of 12 measured signs were right. The largest error was 87% (2.6 eV), for O on diamond, where the search found a rebuilt layer that the real surface needn't have. Against nine measured enthalpies of reactions among main-group gases, the bare electronic energies were off by a mean 2% (0.16 eV) in r²SCAN+rVV10, 8% in RPBE, 5% in rev-vdW-DF2 and 2% in HSE06. Against four of tungsten's fluorides, which also lack spin–orbit coupling, r²SCAN+rVV10 overbound by a mean 7% (0.9 eV). Removal energies haven't been checked against measurements, and aren't etch rates. They can jump by several eV between coverages, with how well the hole heals. Of about 1,600 whose remaining atoms another calculation also reached, a fifth were over 10% lower with the rest in its lowest known form. RPBE's removal energies can be far below the others'. In one test each on Si, TiN and HfO₂, relaxing the slabs in RPBE at its own volume raised them by 1, 5 and 19% (up to 0.65 eV), which closed under a fifth of that difference. A second search, twice as hard and from another seed, ended over 0.05 eV a cell above or below the first in 3 of 78 plain overlayers, and in 33 of 76 rebuilt layers. Those 33 differed by a median 3% of the mean reaction energy (0.04 eV), and four by over 10%. On the same structures and one k-point, VASP differed from our DFT code by a mean 0.7% in both 173 reaction energies (0.01 eV) and 100 removal energies (0.03 eV). Lower structures can still have been missed. A rebuilt layer's shift of levels depends on the structure that its search ended in, which all the methods share. In 76 such layers a second search moved it by a mean 22% (0.24 eV) in r²SCAN+rVV10, and by up to 2 eV, with a change of sign. It moved 78 plain overlayers' shifts by a mean 4%, and seven of those by 0.05 to 0.5 eV.", "lowest_structure_in_r²SCAN+rVV10": "Back bonds broken in the cell: 38. Added atoms that lie beneath a neighbour: 8. The starting surface's adsorbed O counts among its own atoms, so an O's hop to another site also breaks back bonds. Atoms other than H, N, O, S and halogens that lie over 1.2 Å from the starting places that they best match: 4 Ru (up to 5.2 Å; 4 lifted by over 1.5 Å, and at most 3.8). New bonds among the surface's own atoms: 2 Ru–O.", "reaction_energies_eV (negative is downhill)": [{"reaction": "1/2 F₂(g) → F(surface)", "mean_from_the_starting_surface": {"r²SCAN+rVV10": -2.59, "RPBE": -2.08, "rev-vdW-DF2": -2.34}, "methods_on_its_sign": "they agree", "mean_from_16_to_24_in_the_cell": {"r²SCAN+rVV10": -2.48, "RPBE": -2.04, "rev-vdW-DF2": -2.2}}, {"reaction": "F(g) → F(surface)", "mean_from_the_starting_surface": {"r²SCAN+rVV10": -3.46, "RPBE": -3.06, "rev-vdW-DF2": -3.52}, "methods_on_its_sign": "they agree"}, {"reaction": "HF(g) → F(surface) + 1/2 H₂(g)", "mean_from_the_starting_surface": {"r²SCAN+rVV10": 0.22, "RPBE": 0.62, "rev-vdW-DF2": 0.37}, "methods_on_its_sign": "they agree"}], "taking_off_an_atom": {"about": "The energy to take one atom of the surface into the gas, alone or with ligands from within 5 Å. PET-MAD-S ranked up to 12 unlike atoms that have enough within that reach, mostly with only their own and the nearest others, and DFT relaxed what the easiest of those left behind. That had no further search, so each value is an upper bound on its reaction's energy in this cell. A lone atom was taken from a modified site. Bonds and moves are net changes, since a like atom can drop into the hole. Only these products were tried.", "from_this_surface": [{"leaves_as": "RuF₃(g)", "its_unpaired_electrons_in_r²SCAN+rVV10": 3, "energy_eV": {"r²SCAN+rVV10": 3.94, "RPBE": 2.3, "rev-vdW-DF2": 3.72}, "methods_on_the_sign": "they agree", "bonds_cut": {"Ru–O": 1, "Ru–F": 2}, "its_ligands": "It had 3 of its 3 ligands already.", "atoms_tried": 3, "largest_move_of_the_rest_Å": 0.19}, {"leaves_as": "RuO₂F₂(g)", "its_unpaired_electrons_in_r²SCAN+rVV10": 0, "energy_eV": {"r²SCAN+rVV10": 3.83, "RPBE": 2.0, "rev-vdW-DF2": 3.63}, "methods_on_the_sign": "they agree", "bonds_cut": {"Ru–F": 3, "Ru–O": 3}, "net_bonds_gained_by_the_rest": {"Ru–F": 2}, "its_ligands": "It had 3 of its 4 ligands, and took 1 from other atoms.", "atoms_tried": 2, "largest_move_of_the_rest_Å": 3.66}, {"leaves_as": "RuOF₄(g)", "its_unpaired_electrons_in_r²SCAN+rVV10": 0, "energy_eV": {"r²SCAN+rVV10": 4.01, "RPBE": 1.76, "rev-vdW-DF2": 3.55}, "methods_on_the_sign": "they agree", "bonds_cut": {"Ru–F": 2, "Ru–O": 1}, "its_ligands": "It had 5 of its 5 ligands already.", "atoms_tried": 2, "largest_move_of_the_rest_Å": 0.38}], "from_the_starting_surface": [{"leaves_as": "Ru(g)", "its_unpaired_electrons_in_r²SCAN+rVV10": 4, "energy_eV": {"r²SCAN+rVV10": 7.67, "RPBE": 6.69, "rev-vdW-DF2": 8.07}, "methods_on_the_sign": "they agree", "bonds_cut": {"Ru–Ru": 9}, "atoms_tried": 2, "largest_move_of_the_rest_Å": 0.06}]}, "the_modified_layer": {"about": "All in r²SCAN+rVV10, as means over each group. For the surface's own atoms, two numbers are the values before and after the modification. Bonds are judged by distance. A back bond joins two of the starting surface's atoms, other than H and terminal groups, and counts as broken once it's 25% longer or another atom has gone into it. ICOHP (more negative for a stronger covalent bond, and not a bond energy) and the bond order ICOBI come from our DFT code's own, still provisional projection, and compare only between bonds of the same elements. Bader's charges are left out where their basins are in doubt. Löwdin's depend on the projection, and show only trends.", "added_atoms": [{"atoms": "8 F, bonded to 2 Ru, with at least one of those over 0.6 Å above it", "height_over_those_Å": 0.32, "Bader_charge_e": -0.63, "Löwdin_charge_e": -0.49, "F–Ru": {"length_Å": 2.026, "range_Å": [1.97, 2.09], "ICOHP_eV": -2.68, "ICOBI": 0.29}}, {"atoms": "8 F, bonded to 1 Ru", "height_over_those_Å": 0.47, "Bader_charge_e": -0.49, "Löwdin_charge_e": -0.38, "F–Ru": {"length_Å": 1.83, "ICOHP_eV": -5.08, "ICOBI": 0.74}}, {"atoms": "8 F, bonded to 2 Ru", "height_over_those_Å": 1.09, "Bader_charge_e": -0.61, "Löwdin_charge_e": -0.47, "F–Ru": {"length_Å": 2.053, "range_Å": [1.99, 2.1], "ICOHP_eV": -2.41, "ICOBI": 0.28}}], "lowest_and_highest_added_atom_over_the_starting_top_Å": [-1.18, 4.45], "mean_distance_to_the_nearest_like_added_atom_Å": {"F": 2.66}, "the_surface's_atoms": [{"atoms": "12 Ru, bonded to 1 F of the added atoms", "rise_Å": -0.03, "Bader_charge_e": [0.14, 0.41], "change_of_Löwdin_charge_e": 0.22, "back_bonds_an_atom": {"before": 10.5, "kept": 8.8, "broken": 1.7, "new": {"O": 0.2}}, "kept_back_bonds": {"to": "O, Ru", "length_Å": [2.659, 2.644], "ICOHP_eV": [-1.48, -1.59], "ICOBI": [0.314, 0.354]}}, {"atoms": "4 Ru, bonded to 2 F of the added atoms", "rise_Å": -0.08, "Bader_charge_e": [0.11, 0.53], "change_of_Löwdin_charge_e": 0.33, "back_bonds_an_atom": {"before": 9.5, "kept": 7.0, "broken": 2.5}, "kept_back_bonds": {"to": "Ru", "length_Å": [2.628, 2.618], "ICOHP_eV": [-1.65, -1.65], "ICOBI": [0.374, 0.395]}}, {"atoms": "4 lifted Ru, bonded to 5 F of the added atoms", "rise_Å": 3.51, "Bader_charge_e": [0.24, 2.27], "change_of_Löwdin_charge_e": 1.51, "size_of_the_Hirshfeld_moment_μB": [0, 1.44], "back_bonds_an_atom": {"before": 10.0, "kept": 1.0, "broken": 9.0}, "kept_back_bonds": {"to": "O", "length_Å": [1.997, 1.814], "ICOHP_eV": [-3.53, -6.11], "ICOBI": [0.467, 0.952]}}], "broken_back_bonds_in_the_cell": 38, "the_cell's_net_and_summed_absolute_moments_μB": {"after": [-0.0, 7.6]}}, "levels_eV": {"work_function_before_and_after": {"r²SCAN+rVV10": [5.29, 7.57], "RPBE": [5.0, 7.26], "rev-vdW-DF2": [5.44, 7.62]}, "its_change": {"r²SCAN+rVV10": 2.28, "RPBE": 2.26, "rev-vdW-DF2": 2.17}}, "other_structures": {"others_that_r²SCAN+rVV10_relaxed_to_within_0.01_to_0.2_eV_a_cell": 0}, "structure": {"about": "Relaxed in r²SCAN+rVV10, in Cartesian Å, and without its 32 deepest atoms.", "cell": [[10.788, 0.0, 0.0], [-5.394, 9.343, 0.0], [0.0, 0.0, 27.0]], "added": ["F 7.04 3.65 13.95", "F -1.05 8.32 13.95", "F -1.40 3.77 12.63", "F 1.30 8.44 12.63", "F 1.25 3.87 12.60", "F 3.94 8.54 12.60", "F 7.28 5.17 11.81", "F 4.59 0.50 11.81", "F 5.73 3.09 11.69", "F -2.36 7.76 11.69", "F 9.49 0.75 10.37", "F 1.40 5.42 10.37", "F 0.04 3.13 10.34", "F 2.73 7.80 10.34", "F -0.03 7.81 10.30", "F 8.06 3.14 10.30", "F -1.36 5.43 10.22", "F 6.73 0.76 10.22", "F 2.43 1.71 9.80", "F 5.13 6.38 9.80", "F -1.71 8.79 8.32", "F 6.38 4.12 8.32", "F -3.07 6.43 8.32", "F 5.02 1.76 8.32"], "others": ["O 7.83 1.58 12.41", "O -0.26 6.25 12.41", "Ru 7.46 3.38 12.20", "Ru -0.63 8.05 12.20", "Ru -0.01 4.72 11.55", "Ru 8.08 0.04 11.55", "O -4.27 8.69 9.47", "O 3.82 4.02 9.47", "Ru 1.34 0.80 8.33", "Ru 4.04 5.47 8.33", "Ru 2.68 3.11 8.33", "Ru 5.37 7.78 8.33", "Ru 1.33 5.46 8.28", "Ru 9.42 0.79 8.28", "Ru -0.01 3.12 8.27", "Ru 2.69 7.79 8.27", "Ru 0.07 7.75 8.26", "Ru 8.16 3.08 8.26", "Ru 6.80 0.74 8.22", "Ru -1.29 5.41 8.22", "Ru -1.41 8.60 6.25", "Ru 6.68 3.93 6.25", "Ru -2.76 6.27 6.25", "Ru 5.33 1.60 6.25", "Ru 1.34 3.90 6.25", "Ru 4.04 8.57 6.25", "Ru -0.01 1.56 6.24", "Ru 2.69 6.23 6.24", "Ru -1.34 3.88 6.21", "Ru 1.36 8.55 6.21", "Ru 0.01 6.23 6.21", "Ru 8.10 1.55 6.21", "Ru 2.70 1.55 6.20", "Ru 5.40 6.22 6.20", "Ru -4.05 8.57 6.19", "Ru 4.04 3.90 6.19"]}, "run_times": ["r²SCAN+rVV10 relaxation of the starting surface in our DFT code, with other functionals' single points (68 atoms): 2,077 s on 16 vCPUs (AMD EPYC).", "r²SCAN+rVV10 relaxations of a gas in our DFT code, with other functionals' single points, 8 runs (1 to 6 atoms): 29 to 8,310 s each on 8 vCPUs (AMD EPYC, Intel Xeon).", "r²SCAN+rVV10 relaxations with the treatment undone, in our DFT code (68 atoms): 100 s on 32 vCPUs (AMD EPYC).", "r²SCAN+rVV10 relaxations of the surfaces that products leave behind, in our DFT code, with other functionals' single points, 2 runs (67 to 87 atoms): 899 to 35,518 s each on 32 vCPUs (AMD EPYC, Intel Xeon).", "basin hopping on the learned potentials PET-MAD-XS and PET-MAD-S (1.6), 2 runs (92 atoms): 1,910 to 1,961 s each on 16 vCPUs (AMD EPYC).", "random changes to structures, with no calculation: 5 s on 4 vCPUs (Intel Xeon).", "relaxations with a learned potential, and not DFT (92 atoms): 32 s on one shared H100.", "r²SCAN+rVV10 relaxations of a coverage's candidates in our DFT code, with other functionals' single points, 2 runs (92 atoms): 5,596 to 7,631 s each on 32 vCPUs (Intel Xeon).", "a look for atoms to remove, on the learned potential PET-MAD-S (1.6): 57 s on 32 vCPUs (AMD EPYC 9755)."]}